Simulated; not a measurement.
{"formula": "AlBS3", "space_group": "Cmc2_1", "property": "lattice thermal conductivity", "of": {"temperature_K": 600}, "method": {"name": "the phonons' Boltzmann equation with three-phonon, four-phonon and isotope scattering, and wave-like tunnelling between branches, on forces from r²SCAN+rVV10", "program": "The DFT code, phono3py 4.13 and FourPhonon 1.3, with our own scripts for the force constants", "known_error": "In our test of r²SCAN+rVV10 near 300 K on 14 crystals of layers or chains, and none of molecules, it was typically a factor of 1.4 from the measured value, and mostly too high."}, "notes": ["The crystal is taken as perfectly ordered, and any mixing of its elements on one kind of site, as in a solid solution, would usually lower the conductivity, and greatly if their masses differ widely.", "The conductivity is a mean over directions, for the perfect lattice as it is at 0 K, whether or not that survives to this temperature.", "The force constants were fitted to the forces in 142 randomly displaced supercells, with Born charges found by perturbation theory with r²SCAN.", "Across weak bonds the value is the least sure: in three layered crystals, other random supercells moved it by 11 to 24%, and the ratio of the best direction to the worst by up to 37%.", "The strongest bonds set the cubic forces' share, which says little of a loosely held atom.", "The carriers' medians are weighted by the heat that each mode carries, and that of the free path needn't be the product of the other two. These medians follow whichever modes still carry the heat, so more scattering can raise them.", "The carriers' speed along a direction is only its part that way, and the figures that name no direction are of the mean.", "Branches are counted from the lowest at each wavevector.", "The phonons' mesh has 918 wavevectors, and a listed mode's share of the heat is that of all its equivalent wavevectors together. The modes nearest Γ also stand for the longer waves that the mesh misses, so their shares, and those of the lowest frequencies, depend on the mesh.", "Tunnelling between branches is in the conductivity, and is left out of the shares of the heat and of the medians.", "An element's sites are numbered in the order in which the structure lists them.", "Wavevectors q are in the reciprocal axes of the conventional cell. After ≡ comes the shortest equivalent one.", "The remaining notes are on the crystal's structure and ground state.", "The gap in r²SCAN+rVV10 is typically 20 to 30% too narrow, by our tests."], "values": {"conductivity_W_per_m_K": 8.6, "conductivity_by_axis_W_per_m_K": {"a": 13, "b": 1.3, "c": 12}, "isotopically_pure_conductivity_W_per_m_K": 8.6, "conductivity_in_100_nm_grains_W_per_m_K": 6.0, "conductivity_by_axis_within_one_100_nm_grain_W_per_m_K": {"a": 9.9, "b": 0.6, "c": 7.4}, "frequency_below_which_heat_is_carried_in_100_nm_grains_cm-1": {"50%": 114, "90%": 255}, "percent_of_heat_by_the_lowest_three_branches_in_100_nm_grains": 60, "lattice_thermal_diffusivity_mm2_per_s": 3.7, "isochoric_heat_capacity_MJ_per_m3_K": 2.32, "heat_carriers": {"median_free_path_nm": 33, "median_speed_km_per_s": 4.2, "median_lifetime_ps": 6.8, "percent_of_heat_capacity_that_carries_half_the_heat": 1.2}, "heat_carriers_along_the_best_direction": {"median_speed_km_per_s": 3.3, "median_lifetime_ps": 4.3, "percent_of_heat_capacity_that_carries_half_the_heat": 1.7}, "heat_carriers_along_the_worst_direction": {"median_speed_km_per_s": 2.3, "median_lifetime_ps": 70, "percent_of_heat_capacity_that_carries_half_the_heat": 0.04}, "frequency_below_which_heat_is_carried_cm-1": {"50%": 82, "90%": 225}, "percent_of_heat_by_frequency_cm-1": {"0 to 50": 14, "50 to 100": 42, "100 to 150": 20, "150 to 200": 9, "200 to 250": 7, "250 to 300": 3, "over 300": 4}, "percent_of_heat_by_branch": {"1": 20, "2": 21, "3": 29, "4": 7, "5": 4, "6": 2, "7 to 30": 16}, "modes_that_carry_the_most_heat": [{"branch": 3, "at": "q = (0, 1/3, 1/9)", "equivalent_wavevectors": 4, "frequency_cm-1": 62, "speed_km_per_s": 8.7, "lifetime_ps": 26, "percent_of_heat": 4.2}, {"branch": 3, "at": "q = (0, 0, 1/9)", "equivalent_wavevectors": 2, "frequency_cm-1": 62, "speed_km_per_s": 8.9, "lifetime_ps": 28, "percent_of_heat": 2.9}, {"branch": 3, "at": "q = (0, 2/3, 1/9)", "equivalent_wavevectors": 4, "frequency_cm-1": 63, "speed_km_per_s": 8.2, "lifetime_ps": 23, "percent_of_heat": 2.6}, {"branch": 3, "at": "q = (1/17, 1/3, 1/9)", "equivalent_wavevectors": 8, "frequency_cm-1": 75, "speed_km_per_s": 7.7, "lifetime_ps": 9.9, "percent_of_heat": 2.2}, {"branch": 2, "at": "q = (1/17, 1/3, 1/9)", "equivalent_wavevectors": 8, "frequency_cm-1": 53, "speed_km_per_s": 5.4, "lifetime_ps": 17, "percent_of_heat": 1.9}, {"branch": 3, "at": "q = (1/17, 1/3, 0)", "equivalent_wavevectors": 4, "frequency_cm-1": 53, "speed_km_per_s": 7.9, "lifetime_ps": 14, "percent_of_heat": 1.8}, {"branch": 3, "at": "q = (0, 1/3, 0)", "equivalent_wavevectors": 2, "frequency_cm-1": 24, "speed_km_per_s": 3.7, "lifetime_ps": 100, "percent_of_heat": 1.6}, {"branch": 3, "at": "q = (1/17, 2/3, 1/9)", "equivalent_wavevectors": 8, "frequency_cm-1": 76, "speed_km_per_s": 7.2, "lifetime_ps": 9.2, "percent_of_heat": 1.5}], "heat_capacity_weighted_anharmonic_linewidth_percent_of_frequency": 2.3, "cubic_forces_at_classical_thermal_displacements_percent_of_harmonic": 20, "four_phonon_percent_of_heat_carrying_phonons_scattering": 6, "tunnelling_percent_of_conductivity": 3}, "structure": {"cell": {"a": 3.3, "b": 18.433, "c": 5.489}, "sites": [["Al", "4a", 0, 0.1697, 0], ["B", "4a", 0, 0.3781, 0.0597], ["S", "4a", 0, 0.0739, 0.6961], ["S", "4a", 0, 0.2833, 0.2223], ["S", "4a", 0, 0.388, 0.7194]], "relaxed_in": "r²SCAN+rVV10", "starting_structure": "a calculated one from the Alexandria database"}, "ground_state": {"method": "r²SCAN+rVV10", "program": "dft", "energy_above_hull_meV_per_atom": 38, "magnetic_order": "none"}, "notes_on_the_results": {"notes": ["The conductivity would be 7% higher without four-phonon scattering, and 2% lower in the relaxation-time approximation.", "Our own correction for the longest sound waves, which phono3py's mesh samples poorly, gives 10% of the conductivity.", "The grains' walls are taken to scatter every phonon. The conductivity in grains includes 0.27 W/(m K) of tunnelling, which was calculated again with the walls' scattering added to the modes' widths. The values by axis within one grain include tunnelling.", "Tunnelling isn't calculated again for the mean values without four-phonon scattering and with one isotope of each element, but is held at 0.27 W/(m K).", "By the fitted force constants, the lowest optical mode at Γ is 88 cm⁻¹, moving the atoms mostly along a, with 69% of its kinetic energy on S (27% on S3 and 24% on S1) and 24% on Al; and the lowest mode of the waves that double the cell, at the zone-boundary point q = (1, 0, 0) ≡ (0, 1, 0), is 21 cm⁻¹, moving the atoms mostly along c, with 71% of its kinetic energy on S (24% on S2 and 24% on S3) and 21% on Al. Under 40 cm⁻¹ the fit can be off by tens of cm⁻¹, and can hide a weak instability. A mode can be low because its atoms are heavy, so these shares needn't show which atom is held most loosely.", "A separate calculation of its harmonic spectrum, by frozen waves, found no imaginary mode at its own wavevectors."]}, "run_times": {"this_property": ["Drawing of randomly displaced supercells: 2 s on 4 vCPUs (Intel Xeon).", "r²SCAN+rVV10 single point, 112 runs: from 4 s (40 atoms, 12 k-points) to 17 s (50 atoms, 3×3×3 k-mesh) on 16 vCPUs, summing to 14 min.", "r²SCAN+rVV10 single point, 34 runs (30 atoms): from 10 s to 16 s (both of those: 12 k-points) on 4 vCPUs (AMD EPYC), summing to 7.0 min.", "r²SCAN DFPT permittivity and Born charges with their ground state (10 atoms, 135 k-points, further k-points of its own for the field's response): 14 s on 16 vCPUs (AMD EPYC).", "phono3py and FourPhonon, phonon Boltzmann transport with three-phonon scattering and randomly sampled four-phonon processes, after a fit of force constants to given forces (10 atoms, 918 three-phonon q-points): 4.6 min on 16 vCPUs (AMD EPYC).", "Together these used 5.4 vCPU-hours."]}}